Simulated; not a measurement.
{"formula": "LaP5", "space_group": "P2_1/m", "property": "relaxed structure and formation energy", "method": {"name": "r²SCAN", "program": "dft", "known_error": "On compounds other than oxides and halides in our tests, it missed measured formation enthalpies by 0.06 eV per atom and volumes by 1.6% on average. Its competing phases and elements may have used one too. Put on one zero, their energies agreed within 0.13 meV per atom in nine of ten, but about one magnetic run in fifty ended in another state."}, "notes": ["The hull is built from a list of measured and predicted phases of these elements, in the same method. Most of those were relaxed by a learned potential and then loosely by DFT, which in a few left the potential's cell as it was.", "A label such as La1 counts that element's sites, in the structure's order.", "The formation energy is relative to double hcp La and black P (measured enthalpies usually start from red P or else from white P, which lies higher).", "Our list of phases has no other structure of this formula, so none was compared."], "caution": "Some of these results are doubtful; see the notes after them.", "values": {"formation_energy_eV_per_atom": -0.693, "energy_above_hull_meV_per_atom": 0, "cohesive_energy_eV_per_atom": 4.17, "band_gap_eV": 0.31, "gap_is_direct": true, "least_direct_gap_eV": 0.31, "density_g_per_cm3": 3.71, "volume_Å3_per_atom": 21.91, "magnetic_order": "none", "dimensions_of_bonding": 3, "is_polar": false, "nearest_neighbours_Å": {"P–P": 2.16, "La–P": 3.04}, "neighbours": {"La1 and La2": "8 P at 3.04 to 3.15 Å [more P from 3.69 Å]", "P1, P2, P3 and P4": "2 P at 2.16 to 2.21 Å (87 to 104° apart) and 2 La at 3.04 to 3.15 Å", "P5 and P6": "3 P at 2.16 to 2.21 Å and 1 La at 3.07 to 3.14 Å"}, "lowest_mixture_of_other_formulas": [{"formula": "LaP7", "space_group": "P2_1/c", "share_of_atoms": 0.8, "formation_energy_eV_per_atom": -0.531, "structure_is_from": "the Materials Project"}, {"formula": "LaP2", "space_group": "Cc", "share_of_atoms": 0.2, "formation_energy_eV_per_atom": -1.275, "structure_is_from": "the Materials Project"}], "energy_above_that_mixture_meV_per_atom": -14}, "structure": {"cell": {"a": 5.575, "b": 9.707, "c": 10.023, "beta": 104.26}, "sites": [["La", "2e", 0.1183, 0.25, 0.473], ["La", "2e", 0.1465, 0.25, 0.9951], ["P", "2e", 0.5623, 0.25, 0.344], ["P", "2e", 0.588, 0.25, 0.8557], ["P", "4f", 0.0848, 0.5337, 0.842], ["P", "4f", 0.1293, 0.5409, 0.361], ["P", "4f", 0.444, 0.5846, 0.8089], ["P", "4f", 0.4719, 0.5933, 0.3095]], "relaxed_in": "r²SCAN", "before_relaxation": {"source": "a calculated one from the Materials Project", "space_group": "P2_1/m", "cell": {"a": 5.561, "b": 9.689, "c": 10.06, "beta": 103.95}, "sites": [["La", "2e", 0.1235, 0.25, 0.4771], ["La", "2e", 0.1461, 0.25, 0.9948], ["P", "2e", 0.5664, 0.25, 0.344], ["P", "2e", 0.5877, 0.25, 0.8542], ["P", "4f", 0.088, 0.5334, 0.8433], ["P", "4f", 0.1245, 0.5395, 0.3585], ["P", "4f", 0.4454, 0.5851, 0.8087], ["P", "4f", 0.468, 0.5925, 0.3086]]}}, "notes_on_the_results": {"notes": ["DFT reaches this structure both by itself and after a learned potential has taken the relaxation's first steps. No distortion of lower symmetry was looked for, except any that an order of spins or orbitals brings, so the crystal may be unstable against one.", "With a gap as narrow as this crystal's, r²SCAN can put the wrong valley lowest, as it does in Ge.", "Through its 8 P, each La shares edges with 2 La, and corners with 2 La.", "No moments survive from a start with parallel spins.", "The band gap is direct, at Γ.", "In r²SCAN, a gap as narrow as this crystal's is often half the real one, or less."]}, "run_times": {"relaxation_and_ground_state": ["The learned potential PET-MAD, first guess at the structure, which DFT may not use (24 atoms): 16 s on 4 vCPUs (AMD EPYC).", "r²SCAN single point, 6 runs (24 atoms): from 8 s (24 k-points, spin-polarised, light settings) to 15 s (96 k-points) on 16 vCPUs (AMD EPYC), summing to 66 s.", "r²SCAN single point (24 atoms, 24 k-points, light settings): 11 s on 4 vCPUs (AMD EPYC).", "r²SCAN relaxation, 2 runs (24 atoms): 11 s (20 k-points, 6 steps) and 19 s (45 k-points, 13 steps) on 16 vCPUs (AMD EPYC).", "r²SCAN single point with band energies, 2 runs (24 atoms, 54 k-points): 11 s (bands at 15 k-points) and 22 s (bands at 102 k-points) on 16 vCPUs (AMD EPYC).", "Together these used 36 vCPU-minutes."]}}